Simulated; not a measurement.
{"formula": "BaZn2As2", "space_group": "Pnma", "property": "point defect", "of": {"defect": "K on Ba's site"}, "method": {"name": "HSE06 supercell at one k-point, with the atoms held where r²SCAN left them after a search in PBEsol, and corrected for its size", "program": "VASP 6.6.1, with our DFT code for the band gap and the permittivities, and pydefect 0.10.1 for the correction", "known_error": "Only two deep acceptors' levels were checked, which were 0.06 and 0.13 eV deeper than measured."}, "notes": ["Charges from +1 to −1 were calculated, in a supercell of 60 atoms whose images lie 10.0 Å apart. There, at one mean-value k-point, away from Γ, VASP relaxed eight defect structures with PBEsol, and then, with r²SCAN, the best at each charge that the defect held. A relaxation stops, often at its first step in the second functional, once it is predicted to gain under 4 meV more in the first or 8 meV in the second, and that gain is counted. One that runs out of steps may have up to 50 meV left. The size correction (after Kumagai and Oba) uses a static permittivity of 19 to 24 by axis, from our DFT code's perturbation theory with r²SCAN. That functional gives this crystal a direct gap of only 0.54 eV, so the permittivity is a rough one, from a coarse k-mesh that avoids the points of high symmetry.", "Only the nearest neighbours are listed, so longer bonds may be left out.", "A shallow level's depth isn't the hybrid's own, since the model takes its mass and permittivity from the study in r²SCAN."], "caution": "Some of these results are doubtful; see the notes after them.", "values": {"host_band_gap_eV": 0.78, "stable_charges": [0, -1], "transition_levels": [{"charges": "0/-1", "above_valence_band_eV": 0.0, "below_conduction_band_eV": 0.78, "kind": "shallow acceptor"}]}, "structure": {"cell": {"a": 10.032, "b": 4.246, "c": 10.874}, "sites": [["Ba", "4c", 0.247, 0.25, 0.3262], ["Zn", "4c", 0.048, 0.25, 0.6172], ["Zn", "4c", 0.099, 0.25, 0.0505], ["As", "4c", 0.3504, 0.25, 0.0399], ["As", "4c", 0.4788, 0.25, 0.6595]], "relaxed_in": "r²SCAN", "starting_structure": "a measured one from the Crystallography Open Database"}, "ground_state": {"method": "r²SCAN", "program": "our DFT code", "energy_above_hull_meV_per_atom": 0, "magnetic_order": "none"}, "notes_on_the_results": {"notes": ["VASP then ran HSE06 on two of the defect's structures and on the perfect cell, with the atoms held. Those are the states that were stable in r²SCAN or might become so, and the hybrid hasn't tested any other charge. The valence-band top is the perfect cell's highest level, moved by r²SCAN's step from its k-point to the true top, and the gap of 0.8 eV is HSE06's by our DFT code.", "As the Fermi level rises through the gap, the defect's charge goes from 0 to −1. (0/−1) is shallow: no deeper state of its hole was found, and a hydrogen-like model with a calculated band mass of 0.32 free-electron masses binds it by under 0.01 eV. No positive state was found to be stable in the gap.", "Counting from the valence-band top, the study from r²SCAN's energies, in the same gap, has (0/−1) shallow, under 0.01 eV from the valence-band top by a hydrogen-like model.", "At a charge of −1, it has 9 Zn at 3.28 to 3.75 Å, 7 As at 3.29 to 3.62 Å and 2 Ba at 4.19 Å, where Ba had 7 As at 3.28 to 3.60 Å, 9 Zn at 3.35 to 3.78 Å and 2 Ba at 4.25 Å.", "In HSE06 some of the charge is in a band at a charge of 0, so that state is left out.", "These further numbers aren't settled. A state at a charge of 0 isn't counted, since some of the charge is in a band. If it is counted, then by HSE06's own states, at 0 and −1, (0/−1) lies 0.08 eV inside the valence band. The energy of so spread a hole depends on the cell. At its one k-point, the perfect crystal's highest filled level lies 0.26 eV below the valence-band top, and the hole gains up to 0.09 eV by exchange with itself.", "The remaining notes are on the crystal's structure and ground state.", "Learned potentials relaxed some other structures of this formula and put them higher, and DFT didn't calculate them, so one may still be lower.", "At its size, the gap in r²SCAN is typically 20 to 40% too narrow, by our tests, and can be under half the real one."]}, "run_times": {"this_property": ["Our DFT code, r²SCAN single point (20 atoms, 24 k-points): 17 s on 4 vCPUs (Intel Xeon 6975P-C).", "Our DFT code, HSE06 single point (20 atoms, 32 k-points): 1.8 min on 32 vCPUs (AMD EPYC).", "Our DFT code, r²SCAN single point with band energies (20 atoms, 63 k-points, bands at 4 k-points): 18 s on 4 vCPUs (AMD EPYC 9R45).", "Our DFT code, r²SCAN DFPT permittivity and Born charges with their ground state (20 atoms, 20 k-points): 46 s on one H100 GPU.", "Our DFT code, r²SCAN DFPT Γ-point phonons with their ground state (20 atoms, 20 k-points): 24 min on 16 vCPUs (AMD EPYC).", "pydefect, finite-size charge corrections, 8 runs: 2 to 4 s each on 4 vCPUs, summing to 22 s.", "Its runs, timed or not, include those on the perfect crystal, and the semilocal search for the defect's structures."]}}